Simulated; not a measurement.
{"series": "β-Hydride elimination from O2CH in M(NMe2)3(O2CH), in the gas", "what_changes": "the central atom, M", "about": "These values are gathered from the members' own records, and the series may have further members that aren't given here. A pair of members is compared in the methods that have both. The methods disagree on it if two put it in opposite orders, each by more than any stated margin, and it's otherwise too close to tell if one is within that margin. Signs are counted likewise. A percentage is null where the mean size is within the margin. Agreement between methods doesn't show that they're right.", "quantities": [{"quantity": "the reaction's enthalpy at 298 K, in kJ/mol", "methods_and_checks": ["Single points, in Gaussian bases, on PBE0-D3(BJ) structures, with shared vibrational and spin–orbit terms. CCSD(T) is in a triple-zeta basis, with MP2's correction to quadruple zeta. A member may never have been made. The check that follows covers only the members that are marked as within it. On 16 measured enthalpies of reductive elimination (of H2, CH4, SiH4 or a halogen, mostly from groups 13 and 14), ωB97M-V is off by a mean of 11 kJ/mol (3.7%), and passes the marks that were set beforehand."], "members": [{"member": "Ti(NMe2)3(O2CH)", "ωB97M-V": 153.3, "PBE0-D3(BJ)": 156.0, "r²SCAN-D4": 160.6, "ωB97M(2)": 161.0, "CCSD(T)": 165.4}, {"member": "Zr(NMe2)3(O2CH)", "ωB97M-V": 183.7, "PBE0-D3(BJ)": 180.6, "r²SCAN-D4": 179.5, "ωB97M(2)": 182.1, "CCSD(T)": 185.7}, {"member": "Hf(NMe2)3(O2CH)", "ωB97M-V": 178.4, "PBE0-D3(BJ)": 174.6, "r²SCAN-D4": 174.9, "ωB97M(2)": 177.6, "CCSD(T)": 185.5}, {"member": "Si(NMe2)3(O2CH)", "ωB97M-V": 96.2, "PBE0-D3(BJ)": 90.4, "r²SCAN-D4": 87.7, "ωB97M(2)": 86.8, "CCSD(T)": 92.3}], "agreement": {"margin": 4.0, "all methods": {"on_each_member's_sign": {"agree": 4, "disagree": 0}, "on_each_pair's_order": {"agree": 5, "disagree": 0, "too_close_to_tell": 1}}, "PBE0-D3(BJ) against ωB97M-V": {"on_each_member's_sign": {"agree": 4, "disagree": 0}, "on_each_pair's_order": {"agree": 6, "disagree": 0}, "mean_difference": -2.5, "mean_absolute_difference_as_percent_of_the_mean_size": 2.5, "mean_absolute_difference_in_changes_between_members_as_percent_of_their_mean_size": 9.1}, "r²SCAN-D4 against ωB97M-V": {"on_each_member's_sign": {"agree": 4, "disagree": 0}, "on_each_pair's_order": {"agree": 6, "disagree": 0}, "mean_difference": -2.23, "mean_absolute_difference_as_percent_of_the_mean_size": 3.8, "mean_absolute_difference_in_changes_between_members_as_percent_of_their_mean_size": 16.7}, "ωB97M(2) against ωB97M-V": {"on_each_member's_sign": {"agree": 4, "disagree": 0}, "on_each_pair's_order": {"agree": 6, "disagree": 0}, "mean_difference": -1.03, "mean_absolute_difference_as_percent_of_the_mean_size": 3.2, "mean_absolute_difference_in_changes_between_members_as_percent_of_their_mean_size": 18.1}, "CCSD(T) against ωB97M-V": {"on_each_member's_sign": {"agree": 4, "disagree": 0}, "on_each_pair's_order": {"agree": 5, "disagree": 0, "too_close_to_tell": 1}, "mean_difference": 4.32, "mean_absolute_difference_as_percent_of_the_mean_size": 4.1, "mean_absolute_difference_in_changes_between_members_as_percent_of_their_mean_size": 18.5}}}, {"quantity": "the saddle point's enthalpy over the separate reactants at 298 K, in kJ/mol", "methods_and_checks": ["Single points, in Gaussian bases, on PBE0-D3(BJ) structures, with shared vibrational and spin–orbit terms. CCSD(T) is in a triple-zeta basis, with MP2's correction to quadruple zeta. A member may never have been made. The check that follows covers only the members that are marked as within it. A check on 9 measured activation energies (of β-hydride elimination from alkyls of B, Al and Ga, and of the decay of SiH4, Si2H6 and GeH4) missed its marks, as only 5 gave a saddle in PBE0. With ωB97M-V added for such saddles, 9 of the same cases give one, and ωB97M-V is off by a mean of 10 kJ/mol (6.3%), and most on Si2H6, whose saddle lies under its products. Its changes between like molecules are 83% off, and too few are clear for a verdict."], "members": [{"member": "Ti(NMe2)3(O2CH)", "ωB97M-V": 173.5, "PBE0-D3(BJ)": 167.7, "r²SCAN-D4": 167.3, "ωB97M(2)": 177.0, "CCSD(T)": 181.8}, {"member": "Zr(NMe2)3(O2CH)", "note": "In enthalpy the saddle lies below the separate products, so parting those takes more than this barrier.", "ωB97M-V": 181.6, "PBE0-D3(BJ)": 175.9, "r²SCAN-D4": 172.9, "ωB97M(2)": 181.1, "CCSD(T)": 185.2}, {"member": "Hf(NMe2)3(O2CH)", "ωB97M-V": 181.7, "PBE0-D3(BJ)": 175.7, "r²SCAN-D4": 172.2, "ωB97M(2)": 180.9, "CCSD(T)": 189.3}, {"member": "Si(NMe2)3(O2CH)", "ωB97M-V": 227.1, "PBE0-D3(BJ)": 211.3, "r²SCAN-D4": 202.9, "ωB97M(2)": 225.2, "CCSD(T)": 230.5}], "agreement": {"margin": 4.0, "all methods": {"on_each_member's_sign": {"agree": 4, "disagree": 0}, "on_each_pair's_order": {"agree": 3, "disagree": 0, "too_close_to_tell": 3}}, "PBE0-D3(BJ) against ωB97M-V": {"on_each_member's_sign": {"agree": 4, "disagree": 0}, "on_each_pair's_order": {"agree": 5, "disagree": 0, "too_close_to_tell": 1}, "mean_difference": -8.32, "mean_absolute_difference_as_percent_of_the_mean_size": 4.4, "mean_absolute_difference_in_changes_between_members_as_percent_of_their_mean_size": 19.0}, "r²SCAN-D4 against ωB97M-V": {"on_each_member's_sign": {"agree": 4, "disagree": 0}, "on_each_pair's_order": {"agree": 5, "disagree": 0, "too_close_to_tell": 1}, "mean_difference": -12.1, "mean_absolute_difference_as_percent_of_the_mean_size": 6.4, "mean_absolute_difference_in_changes_between_members_as_percent_of_their_mean_size": 34.1}, "ωB97M(2) against ωB97M-V": {"on_each_member's_sign": {"agree": 4, "disagree": 0}, "on_each_pair's_order": {"agree": 4, "disagree": 0, "too_close_to_tell": 2}, "mean_difference": 0.075, "mean_absolute_difference_as_percent_of_the_mean_size": 0.9, "mean_absolute_difference_in_changes_between_members_as_percent_of_their_mean_size": 10.3}, "CCSD(T) against ωB97M-V": {"on_each_member's_sign": {"agree": 4, "disagree": 0}, "on_each_pair's_order": {"agree": 4, "disagree": 0, "too_close_to_tell": 2}, "mean_difference": 5.73, "mean_absolute_difference_as_percent_of_the_mean_size": 3.0, "mean_absolute_difference_in_changes_between_members_as_percent_of_their_mean_size": 11.6}}}]}